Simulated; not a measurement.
{"formula": "La2AlRhO6", "space_group": "Fm-3m", "property": "spin–orbit splittings at the band edges", "method": {"name": "r²SCAN with spin–orbit coupling", "program": "dft", "known_error": "In our tests on 11 semiconductors with no atom heavier than tellurium, r²SCAN's split-off energies were typically 5% under the measured ones (in Carrier and Wei, arXiv:cond-mat/0403409), while its gaps are usually too narrow, and its spin splittings have had only one test against measurement (Sakano et al., arXiv:1205.3005)."}, "notes": ["The bands, and so the gap, were made self-consistent with spin–orbit coupling, with no atom moved.", "The crystal has an inversion, which with time reversal keeps every level twofold, so no band's spins are split.", "The remaining notes are on the crystal's structure and ground state.", "In our tests on compounds of Rh, Ir, Pd, Pt or Au with oxygen or a halogen, the gap in r²SCAN was typically 30 to 50% narrower than HSE06's, which may itself be too wide."], "values": {"r²SCAN_gap_without_the_coupling_eV": 1.83, "r²SCAN_gap_with_the_coupling_eV": 1.78, "valence_top_at": "X", "conduction_bottom_at": "X", "valence_spin_splitting_meV": 0, "valence_spin_splitting_coefficient_α_eV_Å": 0, "conduction_spin_splitting_meV": 0, "conduction_spin_splitting_coefficient_α_eV_Å": 0}, "structure": {"cell": {"a": 7.728}, "sites": [["La", "8c", 0.25, 0.25, 0.25], ["Al", "4a", 0, 0, 0], ["Rh", "4b", 0.5, 0.5, 0.5], ["O", "24e", 0.2415, 0, 0]], "relaxed_in": "r²SCAN", "starting_structure": "a calculated one from the Alexandria database"}, "ground_state": {"method": "r²SCAN", "program": "dft", "energy_above_hull_meV_per_atom": 66, "magnetic_order": "none"}, "notes_on_the_results": {"notes": ["Without the coupling, neither edge is a threefold level that lies clear of the other bands, so no split-off energy is given."]}, "run_times": {"this_property": ["r²SCAN+SOC single point with band energies (10 atoms, 5×5×5 k-mesh, with a search for the band edges over many further k-points): 6 s on 16 vCPUs (AMD EPYC)."]}}